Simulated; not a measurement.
{"formula": "C8H2Mn2O6", "space_group": "R-3", "property": "orbital make-up of the electronic states", "method": {"name": "r²SCAN+rVV10, with Löwdin's projections of the states", "program": "our DFT code", "known_error": "In our tests on 61 crystals, our DFT code and VASP agreed within 0.05 eV on a centre and 1 point on a share nine times in ten, but another choice of orbitals often changes a share by 10 to 60% of itself, and typically moves a centre by 0.1 eV, or by 0.3 for an early metal's d and 0.7 for a metal's p."}, "notes": ["Our DFT code projects the states on free atoms' orbitals, made orthogonal by Löwdin's method, and our own script averages over energy, so counts and shares are approximate.", "A shell's centre is the mean energy of the middle 80% of its filled states, over all its element's atoms, and its marks are the means around their 10% and 90% points. Its count includes its share of the bonds, so a formally empty shell has one too.", "Energies are from the valence-band top, and states are counted down to −12 eV. A shell may have gaps between its marks, so its centre is a mean and needn't be a level. Weight in a distant band can pull a mark far out, and the centre too.", "The shares of the highest filled and the lowest empty state are means over any states that are degenerate with them. Those within 0.3 eV can differ, since a flatter band nearby can outweigh that state.", "The rest of the states lies in shells that aren't named, such as most elements' outer s, or in no orbital, as between the atoms. Most metals' empty p shells aren't projected on, so their neighbours' counts and shares take in part of that weight.", "The remaining notes are on the crystal's structure and ground state.", "Without a U, the gap in r²SCAN+rVV10 of a compound with moments on an open d shell can be several times too narrow.", "r²SCAN+rVV10 can choose the wrong magnetic order, or give one to a crystal that really has none."], "caution": "Some of these results are doubtful; see the notes after them.", "structure": {"cell": {"a": 26.201, "c": 7.004}, "sites": [["Mn", "18f", 0.0276, 0.3822, 0.3642], ["H", "18f", 0.0287, 0.5254, 0.6638], ["C", "18f", 0.0067, 0.4605, 0.8815], ["C", "18f", 0.0099, 0.5548, 0.9243], ["C", "18f", 0.016, 0.4222, 0.748], ["C", "18f", 0.016, 0.5144, 0.8118], ["O", "18f", 0.0082, 0.3728, 0.8105], ["O", "18f", 0.0203, 0.6057, 0.8445], ["O", "18f", 0.0312, 0.4383, 0.5779]], "relaxed_in": "r²SCAN+rVV10", "starting_structure": "a measured one from the Crystallography Open Database"}, "values": {"filled_shells": {"Mn 3d": {"electrons_per_atom": 5.2, "centre_eV": -2.3, "lower_mark_eV": -5.2, "upper_mark_eV": -0.5}, "H 1s": {"electrons_per_atom": 0.7, "centre_eV": -6.55, "lower_mark_eV": -10.8, "upper_mark_eV": -4.5}, "C 2p": {"electrons_per_atom": 2.3, "centre_eV": -5.95, "lower_mark_eV": -9.8, "upper_mark_eV": -1.8}, "O 2p": {"electrons_per_atom": 4.8, "centre_eV": -5.14, "lower_mark_eV": -9.0, "upper_mark_eV": -2.0}}, "shares_within_0.3_eV_of_the_valence_band_top_percent": {"Mn 3d": 50, "O 2p": 30, "C 2p": 15, "the rest": 5}, "shares_within_0.3_eV_of_the_conduction_band_bottom_percent": {"C 2p": 67, "O 2p": 23, "Mn 3d": 6, "the rest": 4}, "shares_of_the_highest_filled_state_percent": {"Mn 3d": 48, "O 2p": 30, "C 2p": 16, "the rest": 6}, "shares_of_the_lowest_empty_state_percent": {"C 2p": 65, "O 2p": 22, "Mn 3d": 9, "the rest": 5}}, "ground_state": {"method": "r²SCAN+rVV10", "program": "our DFT code", "energy_above_hull_meV_per_atom": 270, "magnetic_order": "antiferromagnetic"}, "notes_on_the_results": {"notes": ["What a shell has below the lowest energy that is counted, as in the 2s bands of N, O and F, is left out, so its count can be short. That limit may run through a band here, so the marks and centres of H 1s may depend on it."]}, "run_times": {"this_property": ["Our DFT code, r²SCAN+rVV10 single point with density of states (108 atoms, 3×3×3 k-mesh, 5×5×5 k-mesh for the density of states, spin-polarised): 18 min on 16 vCPUs (AMD EPYC)."]}}